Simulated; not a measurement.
{"formula": "Sr(OH)I·4H2O", "space_group": "P-1", "property": "spin–orbit splittings at the band edges", "method": {"name": "r²SCAN with spin–orbit coupling", "program": "dft", "known_error": "In our tests on 11 semiconductors with no atom heavier than tellurium, r²SCAN's split-off energies were typically 5% under the measured ones (in Carrier and Wei, arXiv:cond-mat/0403409), while its gaps are usually too narrow, and its spin splittings have had only one test against measurement (Sakano et al., arXiv:1205.3005)."}, "notes": ["The bands, and so the gap, were made self-consistent with spin–orbit coupling, with no atom moved.", "The crystal has an inversion, which with time reversal keeps every level twofold, so no band's spins are split.", "The remaining notes are on the crystal's structure and ground state.", "The gap in r²SCAN+rVV10 is typically 20 to 30% too narrow, by our tests.", "With spin–orbit coupling a gap in r²SCAN+rVV10 is usually too narrow, so it needn't be nearer the real one than the gap without."], "structure": {"cell": {"a": 5.931, "b": 7.709, "c": 8.035, "alpha": 89.97, "beta": 91.91, "gamma": 107.52}, "sites": [["Sr", "2i", 0.1734, 0.2833, 0.0307], ["O", "2i", 0.1395, 0.5669, 0.851], ["O", "2i", 0.1733, 0.9937, 0.8505], ["O", "2i", 0.2018, 0.8207, 0.1743], ["O", "2i", 0.4528, 0.5909, 0.1555], ["O", "2i", 0.4804, 0.1527, 0.1702], ["H", "2i", 0.0981, 0.5363, 0.7343], ["H", "2i", 0.1429, 0.8073, 0.2873], ["H", "2i", 0.1383, 0.0169, 0.735], ["H", "2i", 0.2906, 0.6717, 0.8474], ["H", "2i", 0.3111, 0.9505, 0.1684], ["H", "2i", 0.3125, 0.9443, 0.8438], ["H", "2i", 0.3625, 0.6804, 0.1632], ["H", "2i", 0.4644, 0.1731, 0.2878], ["H", "2i", 0.4855, 0.4144, 0.7311], ["I", "2i", 0.1668, 0.2848, 0.4903]], "relaxed_in": "r²SCAN+rVV10", "starting_structure": "a guess, made by putting other elements into another crystal's structure, and relaxing or resizing it with learned potentials"}, "values": {"r²SCAN_gap_without_the_coupling_eV": 4.03, "r²SCAN_gap_with_the_coupling_eV": 3.9, "valence_top_at": "Γ", "conduction_bottom_at": "Γ", "valence_spin_splitting_meV": 0, "valence_spin_splitting_coefficient_α_eV_Å": 0, "conduction_spin_splitting_meV": 0, "conduction_spin_splitting_coefficient_α_eV_Å": 0}, "ground_state": {"method": "r²SCAN+rVV10", "program": "dft", "energy_above_hull_meV_per_atom": 0, "magnetic_order": "none"}, "notes_on_the_results": {"notes": ["Without the coupling, neither edge is a threefold level that lies clear of the other bands, so no split-off energy is given."]}, "run_times": {"this_property": ["r²SCAN single point (32 atoms, 24 k-points): 16 s on 4 vCPUs (Intel Xeon).", "r²SCAN single point (32 atoms, 120 k-points): 18 s on 16 vCPUs (Intel Xeon).", "r²SCAN single point with band energies, 3 runs (32 atoms, 24 k-points): from 5 s (bands at 15 k-points) to 18 s (bands at 112 k-points) on 16 vCPUs (Intel Xeon), summing to 30 s.", "r²SCAN+SOC single point with band energies (32 atoms, 24 k-points, with a search for the band edges over many further k-points): 21 s on 16 vCPUs (Intel Xeon).", "Together these used 19 vCPU-minutes."]}}